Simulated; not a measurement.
{"series": "I on Se in ZnSe", "what_changes": "the dopant's concentration, and with it the shape of its ordered array", "about": "These values are gathered from the members' own records, and the series may have further members that aren't given here. A pair of members is compared in the methods that have both. The methods disagree on it if two put it in opposite orders, each by more than any stated margin, and it's otherwise too close to tell if one is within that margin. Signs are counted likewise. A percentage is null where the mean size is within the margin. Agreement between methods doesn't show that they're right.", "quantities": [{"quantity": "free electrons for each dopant, with holes negative", "methods_and_checks": ["Plane-wave PAW calculations in VASP 6.6.1 (our patched build) of ordered supercells with the undoped lattice, on r²SCAN's structures (with rVV10 in a layered host), with no spin–orbit coupling. Our own script unfolds their bands onto the host's."], "members": [{"member": "1.56% of the Se sites (3.4×10²⁰ cm⁻³)", "r²SCAN": 1.0, "TASK": 1.0, "LAK": 1.0}, {"member": "3.12% of the Se sites (6.9×10²⁰ cm⁻³)", "HSE06": 1.0, "r²SCAN": 1.0, "TASK": 1.0, "LAK": 1.0}, {"member": "6.25% of the Se sites (1.4×10²¹ cm⁻³)", "HSE06": 1.0, "r²SCAN": 1.0, "TASK": 1.0, "LAK": 1.0}], "agreement": {"margin": 0.15, "all methods": {"on_each_member's_sign": {"agree": 3, "disagree": 0}, "on_each_pair's_order": {"agree": 0, "disagree": 0, "too_close_to_tell": 3}}, "TASK against r²SCAN": {"on_each_member's_sign": {"agree": 3, "disagree": 0}, "on_each_pair's_order": {"agree": 0, "disagree": 0, "too_close_to_tell": 3}, "mean_difference": 0.0, "mean_absolute_difference_as_percent_of_the_mean_size": 0.0, "mean_absolute_difference_in_changes_between_members_as_percent_of_their_mean_size": null}, "LAK against r²SCAN": {"on_each_member's_sign": {"agree": 3, "disagree": 0}, "on_each_pair's_order": {"agree": 0, "disagree": 0, "too_close_to_tell": 3}, "mean_difference": 0.0, "mean_absolute_difference_as_percent_of_the_mean_size": 0.0, "mean_absolute_difference_in_changes_between_members_as_percent_of_their_mean_size": null}, "HSE06 against r²SCAN": {"on_each_member's_sign": {"agree": 2, "disagree": 0}, "on_each_pair's_order": {"agree": 0, "disagree": 0, "too_close_to_tell": 1}, "mean_difference": 0.0, "mean_absolute_difference_as_percent_of_the_mean_size": 0.0, "mean_absolute_difference_in_changes_between_members_as_percent_of_their_mean_size": null}}}, {"quantity": "the change in the gap between the host's band edges, at the undoped lattice, in eV", "methods_and_checks": ["Plane-wave PAW calculations in VASP 6.6.1 (our patched build) of ordered supercells with the undoped lattice, on r²SCAN's structures (with rVV10 in a layered host), with no spin–orbit coupling. Our own script unfolds their bands onto the host's. None of these functionals has the carriers' dynamical screening, which narrows a real doped crystal's gap, and only the hybrid has part of their exchange. The gap's narrowing by carriers missed our check: for Si in β-Ga₂O₃ and Zn in GaAs, HSE06 gave only about 12% of that inferred from measurements, and the meta-GGAs about 5%. For 11 isovalent dopants in tetrahedral hosts and In₂O₃, HSE06's change of gap, with the lattice free, always had the measured sign, and a median error of 0.02 eV, or 18% (15 to 34% in the meta-GGAs). It missed our check on the differences between one host's dopants. The array's shape matters. For 147 dopants in two shapes of cell, scaled to one concentration, r²SCAN's change of gap differed by a median of 0.012 eV (28% of it), and for one in ten by over 0.04 eV, or more than its own size. The edges are the host's own, at Γ and at Γ, and each is the mean of any states that the dopant splits, at one k-point of the cell. Its own states, a split-off one or another valley may lie further into the gap."], "members": [{"member": "1.56% of the Se sites (3.4×10²⁰ cm⁻³)", "r²SCAN": 0.005, "TASK": -0.014, "LAK": 0.007}, {"member": "3.12% of the Se sites (6.9×10²⁰ cm⁻³)", "HSE06": -0.036, "r²SCAN": 0.021, "TASK": -0.012, "LAK": 0.025}, {"member": "6.25% of the Se sites (1.4×10²¹ cm⁻³)", "HSE06": -0.052, "r²SCAN": 0.047, "TASK": -0.02, "LAK": 0.053}], "agreement": {"margin": 0.01, "all methods": {"on_each_member's_sign": {"agree": 0, "disagree": 2, "too_close_to_tell": 1}, "on_each_pair's_order": {"agree": 0, "disagree": 1, "too_close_to_tell": 2}}, "TASK against r²SCAN": {"on_each_member's_sign": {"agree": 0, "disagree": 2, "too_close_to_tell": 1}, "on_each_pair's_order": {"agree": 0, "disagree": 0, "too_close_to_tell": 3}, "mean_difference": -0.0397, "mean_absolute_difference_as_percent_of_the_mean_size": 163.0, "mean_absolute_difference_in_changes_between_members_as_percent_of_their_mean_size": 114.3}, "LAK against r²SCAN": {"on_each_member's_sign": {"agree": 2, "disagree": 0, "too_close_to_tell": 1}, "on_each_pair's_order": {"agree": 3, "disagree": 0}, "mean_difference": 0.004, "mean_absolute_difference_as_percent_of_the_mean_size": 16.4, "mean_absolute_difference_in_changes_between_members_as_percent_of_their_mean_size": 9.5}, "HSE06 against r²SCAN": {"on_each_member's_sign": {"agree": 0, "disagree": 2}, "on_each_pair's_order": {"agree": 0, "disagree": 1}, "mean_difference": -0.078, "mean_absolute_difference_as_percent_of_the_mean_size": 229.4, "mean_absolute_difference_in_changes_between_members_as_percent_of_their_mean_size": 161.5}}}, {"quantity": "the change in the gap once the lattice is free, in eV", "methods_and_checks": ["Plane-wave PAW calculations in VASP 6.6.1 (our patched build) of ordered supercells with the undoped lattice, on r²SCAN's structures (with rVV10 in a layered host), with no spin–orbit coupling. Our own script unfolds their bands onto the host's. None of these functionals has the carriers' dynamical screening, which narrows a real doped crystal's gap, and only the hybrid has part of their exchange. The gap's narrowing by carriers missed our check: for Si in β-Ga₂O₃ and Zn in GaAs, HSE06 gave only about 12% of that inferred from measurements, and the meta-GGAs about 5%. For 11 isovalent dopants in tetrahedral hosts and In₂O₃, HSE06's change of gap, with the lattice free, always had the measured sign, and a median error of 0.02 eV, or 18% (15 to 34% in the meta-GGAs). It missed our check on the differences between one host's dopants. The array's shape matters. For 147 dopants in two shapes of cell, scaled to one concentration, r²SCAN's change of gap differed by a median of 0.012 eV (28% of it), and for one in ten by over 0.04 eV, or more than its own size. The edges are the host's own, at Γ and at Γ, and each is the mean of any states that the dopant splits, at one k-point of the cell. Its own states, a split-off one or another valley may lie further into the gap. To that is added the undoped host's change of gap, in r²SCAN, under the strain that would free the doped cell."], "members": [{"member": "1.56% of the Se sites (3.4×10²⁰ cm⁻³)", "r²SCAN": -0.035, "TASK": -0.054, "LAK": -0.033}, {"member": "3.12% of the Se sites (6.9×10²⁰ cm⁻³)", "HSE06": -0.115, "r²SCAN": -0.058, "TASK": -0.092, "LAK": -0.055}, {"member": "6.25% of the Se sites (1.4×10²¹ cm⁻³)", "HSE06": -0.195, "r²SCAN": -0.096, "TASK": -0.163, "LAK": -0.09}], "agreement": {"margin": 0.01, "all methods": {"on_each_member's_sign": {"agree": 3, "disagree": 0}, "on_each_pair's_order": {"agree": 3, "disagree": 0}}, "TASK against r²SCAN": {"on_each_member's_sign": {"agree": 3, "disagree": 0}, "on_each_pair's_order": {"agree": 3, "disagree": 0}, "mean_difference": -0.04, "mean_absolute_difference_as_percent_of_the_mean_size": 63.5, "mean_absolute_difference_in_changes_between_members_as_percent_of_their_mean_size": 78.7}, "LAK against r²SCAN": {"on_each_member's_sign": {"agree": 3, "disagree": 0}, "on_each_pair's_order": {"agree": 3, "disagree": 0}, "mean_difference": 0.00367, "mean_absolute_difference_as_percent_of_the_mean_size": 5.8, "mean_absolute_difference_in_changes_between_members_as_percent_of_their_mean_size": 6.6}, "HSE06 against r²SCAN": {"on_each_member's_sign": {"agree": 2, "disagree": 0}, "on_each_pair's_order": {"agree": 1, "disagree": 0}, "mean_difference": -0.078, "mean_absolute_difference_as_percent_of_the_mean_size": 101.3, "mean_absolute_difference_in_changes_between_members_as_percent_of_their_mean_size": 110.5}}}, {"quantity": "the Fermi level's depth into the conduction band, in eV", "methods_and_checks": ["Plane-wave PAW calculations in VASP 6.6.1 (our patched build) of ordered supercells with the undoped lattice, on r²SCAN's structures (with rVV10 in a layered host), with no spin–orbit coupling. Our own script unfolds their bands onto the host's. The rise of the absorption edge, or of the Fermi level over the valence edge, missed our check: for 10 donors in oxides and GaN, HSE06's was always above the measured one, by a median of 0.24 eV, or 82%, and the meta-GGAs' by 0.23 to 0.29 eV. It had the right order in 39 of the 41 pairs of one lab's samples that differ by over 0.05 eV. Between two shapes of cell, for 120 donors and acceptors in r²SCAN, the dopant's effect on the Fermi level differed by a median of 0.006 eV (2% of its depth), and for one in ten by over 0.04 eV (9%). Its effect on the mass differed by under 4% of the mass for nine in ten."], "members": [{"member": "1.56% of the Se sites (3.4×10²⁰ cm⁻³)", "r²SCAN": 0.871, "TASK": 0.763, "LAK": 0.796}, {"member": "3.12% of the Se sites (6.9×10²⁰ cm⁻³)", "HSE06": 1.202, "r²SCAN": 1.152, "TASK": 1.028, "LAK": 1.059}, {"member": "6.25% of the Se sites (1.4×10²¹ cm⁻³)", "HSE06": 1.438, "r²SCAN": 1.312, "TASK": 1.196, "LAK": 1.192}], "agreement": {"margin": 0.03, "all methods": {"on_each_member's_sign": {"agree": 3, "disagree": 0}, "on_each_pair's_order": {"agree": 3, "disagree": 0}}, "TASK against r²SCAN": {"on_each_member's_sign": {"agree": 3, "disagree": 0}, "on_each_pair's_order": {"agree": 3, "disagree": 0}, "mean_difference": -0.116, "mean_absolute_difference_as_percent_of_the_mean_size": 10.4, "mean_absolute_difference_in_changes_between_members_as_percent_of_their_mean_size": 3.6}, "LAK against r²SCAN": {"on_each_member's_sign": {"agree": 3, "disagree": 0}, "on_each_pair's_order": {"agree": 3, "disagree": 0}, "mean_difference": -0.096, "mean_absolute_difference_as_percent_of_the_mean_size": 8.6, "mean_absolute_difference_in_changes_between_members_as_percent_of_their_mean_size": 10.2}, "HSE06 against r²SCAN": {"on_each_member's_sign": {"agree": 2, "disagree": 0}, "on_each_pair's_order": {"agree": 1, "disagree": 0}, "mean_difference": 0.088, "mean_absolute_difference_as_percent_of_the_mean_size": 7.1, "mean_absolute_difference_in_changes_between_members_as_percent_of_their_mean_size": 47.5}}}, {"quantity": "the electrons' optical mass, in free electron masses", "methods_and_checks": ["Plane-wave PAW calculations in VASP 6.6.1 (our patched build) of ordered supercells with the undoped lattice, on r²SCAN's structures (with rVV10 in a layered host), with no spin–orbit coupling. Our own script unfolds their bands onto the host's. The masses missed our check against measured plasma energies: for 10 pairs of host and dopant, HSE06's median error was 32%, and the meta-GGAs' 19 to 34%. In HSE06, Mo in In₂O₃ got no mass, and counts as a miss. P in Ge was within 1%, Sn in In₂O₃ about 10% too light, C in GaAs 45% too heavy, and Nb in SrTiO₃ 65% too light. Two labs' masses for Al in ZnO themselves differ by a factor of 1.8. Between two shapes of cell, for 120 donors and acceptors in r²SCAN, the dopant's effect on the Fermi level differed by a median of 0.006 eV (2% of its depth), and for one in ten by over 0.04 eV (9%). Its effect on the mass differed by under 4% of the mass for nine in ten."], "members": [{"member": "1.56% of the Se sites (3.4×10²⁰ cm⁻³)", "r²SCAN": 0.301, "TASK": 0.321, "LAK": 0.313}, {"member": "3.12% of the Se sites (6.9×10²⁰ cm⁻³)", "HSE06": 0.365, "r²SCAN": 0.392, "TASK": 0.412, "LAK": 0.402}, {"member": "6.25% of the Se sites (1.4×10²¹ cm⁻³)", "HSE06": 0.386, "r²SCAN": 0.406, "TASK": 0.421, "LAK": 0.41}], "agreement": {"margin": 0.03, "all methods": {"on_each_member's_sign": {"agree": 3, "disagree": 0}, "on_each_pair's_order": {"agree": 2, "disagree": 0, "too_close_to_tell": 1}}, "TASK against r²SCAN": {"on_each_member's_sign": {"agree": 3, "disagree": 0}, "on_each_pair's_order": {"agree": 2, "disagree": 0, "too_close_to_tell": 1}, "mean_difference": 0.0183, "mean_absolute_difference_as_percent_of_the_mean_size": 5.0, "mean_absolute_difference_in_changes_between_members_as_percent_of_their_mean_size": 4.8}, "LAK against r²SCAN": {"on_each_member's_sign": {"agree": 3, "disagree": 0}, "on_each_pair's_order": {"agree": 2, "disagree": 0, "too_close_to_tell": 1}, "mean_difference": 0.00867, "mean_absolute_difference_as_percent_of_the_mean_size": 2.4, "mean_absolute_difference_in_changes_between_members_as_percent_of_their_mean_size": 7.6}, "HSE06 against r²SCAN": {"on_each_member's_sign": {"agree": 2, "disagree": 0}, "on_each_pair's_order": {"agree": 0, "disagree": 0, "too_close_to_tell": 1}, "mean_difference": -0.0235, "mean_absolute_difference_as_percent_of_the_mean_size": 5.9, "mean_absolute_difference_in_changes_between_members_as_percent_of_their_mean_size": null}}}, {"quantity": "the electrons' optical mass over that of the undoped host's rigid bands with as many, less one, in %", "methods_and_checks": ["Plane-wave PAW calculations in VASP 6.6.1 (our patched build) of ordered supercells with the undoped lattice, on r²SCAN's structures (with rVV10 in a layered host), with no spin–orbit coupling. Our own script unfolds their bands onto the host's. Between two shapes of cell, for 120 donors and acceptors in r²SCAN, the dopant's effect on the Fermi level differed by a median of 0.006 eV (2% of its depth), and for one in ten by over 0.04 eV (9%). Its effect on the mass differed by under 4% of the mass for nine in ten."], "members": [{"member": "1.56% of the Se sites (3.4×10²⁰ cm⁻³)", "r²SCAN": 1.0, "TASK": 0.0, "LAK": 1.0}, {"member": "3.12% of the Se sites (6.9×10²⁰ cm⁻³)", "HSE06": -1.0, "r²SCAN": 1.0, "TASK": 0.0, "LAK": 1.0}, {"member": "6.25% of the Se sites (1.4×10²¹ cm⁻³)", "HSE06": -2.0, "r²SCAN": 0.0, "TASK": -2.0, "LAK": 0.0}], "agreement": {"margin": 8.0, "all methods": {"on_each_member's_sign": {"agree": 0, "disagree": 0, "too_close_to_tell": 3}, "on_each_pair's_order": {"agree": 0, "disagree": 0, "too_close_to_tell": 3}}, "TASK against r²SCAN": {"on_each_member's_sign": {"agree": 0, "disagree": 0, "too_close_to_tell": 3}, "on_each_pair's_order": {"agree": 0, "disagree": 0, "too_close_to_tell": 3}, "mean_difference": -1.33, "mean_absolute_difference_as_percent_of_the_mean_size": null, "mean_absolute_difference_in_changes_between_members_as_percent_of_their_mean_size": null}, "LAK against r²SCAN": {"on_each_member's_sign": {"agree": 0, "disagree": 0, "too_close_to_tell": 3}, "on_each_pair's_order": {"agree": 0, "disagree": 0, "too_close_to_tell": 3}, "mean_difference": 0.0, "mean_absolute_difference_as_percent_of_the_mean_size": null, "mean_absolute_difference_in_changes_between_members_as_percent_of_their_mean_size": null}, "HSE06 against r²SCAN": {"on_each_member's_sign": {"agree": 0, "disagree": 0, "too_close_to_tell": 2}, "on_each_pair's_order": {"agree": 0, "disagree": 0, "too_close_to_tell": 1}, "mean_difference": -2.0, "mean_absolute_difference_as_percent_of_the_mean_size": null, "mean_absolute_difference_in_changes_between_members_as_percent_of_their_mean_size": null}}}, {"quantity": "the rise of the vertical absorption edge with electrons, at the undoped lattice, in eV", "methods_and_checks": ["Plane-wave PAW calculations in VASP 6.6.1 (our patched build) of ordered supercells with the undoped lattice, on r²SCAN's structures (with rVV10 in a layered host), with no spin–orbit coupling. Our own script unfolds their bands onto the host's. None of these functionals has the carriers' dynamical screening, which narrows a real doped crystal's gap, and only the hybrid has part of their exchange. The rise of the absorption edge, or of the Fermi level over the valence edge, missed our check: for 10 donors in oxides and GaN, HSE06's was always above the measured one, by a median of 0.24 eV, or 82%, and the meta-GGAs' by 0.23 to 0.29 eV. It had the right order in 39 of the 41 pairs of one lab's samples that differ by over 0.05 eV."], "members": [{"member": "1.56% of the Se sites (3.4×10²⁰ cm⁻³)", "r²SCAN": 0.936, "TASK": 0.811, "LAK": 0.863}, {"member": "3.12% of the Se sites (6.9×10²⁰ cm⁻³)", "HSE06": 1.264, "r²SCAN": 1.268, "TASK": 1.114, "LAK": 1.178}, {"member": "6.25% of the Se sites (1.4×10²¹ cm⁻³)", "HSE06": 1.515, "r²SCAN": 1.482, "TASK": 1.304, "LAK": 1.365}], "agreement": {"margin": 0.03, "all methods": {"on_each_member's_sign": {"agree": 3, "disagree": 0}, "on_each_pair's_order": {"agree": 3, "disagree": 0}}, "TASK against r²SCAN": {"on_each_member's_sign": {"agree": 3, "disagree": 0}, "on_each_pair's_order": {"agree": 3, "disagree": 0}, "mean_difference": -0.152, "mean_absolute_difference_as_percent_of_the_mean_size": 12.4, "mean_absolute_difference_in_changes_between_members_as_percent_of_their_mean_size": 9.7}, "LAK against r²SCAN": {"on_each_member's_sign": {"agree": 3, "disagree": 0}, "on_each_pair's_order": {"agree": 3, "disagree": 0}, "mean_difference": -0.0933, "mean_absolute_difference_as_percent_of_the_mean_size": 7.6, "mean_absolute_difference_in_changes_between_members_as_percent_of_their_mean_size": 8.1}, "HSE06 against r²SCAN": {"on_each_member's_sign": {"agree": 2, "disagree": 0}, "on_each_pair's_order": {"agree": 1, "disagree": 0}, "mean_difference": 0.0145, "mean_absolute_difference_as_percent_of_the_mean_size": 1.3, "mean_absolute_difference_in_changes_between_members_as_percent_of_their_mean_size": 17.3}}}, {"quantity": "the lattice's mean linear strain over the dopants' density, in Å³", "methods_and_checks": [{"for": ["1.56% of the Se sites (3.4×10²⁰ cm⁻³)"], "about": "r²SCAN in VASP 6.6.1 (our patched build): the stress of an ordered supercell, relaxed at the undoped lattice, over the host's stiffness. Against measured lattices, for 17 dopants in Si, Ge, diamond, GaAs, GaSb and two oxides, the median error in the strain over the dopants' density was 0.25 Å³, or 9%, with every sign right, which passed our check. In those oxides, Nb's in SrTiO₃ was 1% too large, and Sn's in In₂O₃ 37% too small. It has no layered host."}, {"for": ["3.12% of the Se sites (6.9×10²⁰ cm⁻³)", "6.25% of the Se sites (1.4×10²¹ cm⁻³)"], "about": "r²SCAN in VASP 6.6.1 (our patched build): the stress of an ordered supercell, relaxed at the undoped lattice, over the host's stiffness. Against measured lattices, for 17 dopants in Si, Ge, diamond, GaAs, GaSb and two oxides, the median error in the strain over the dopants' density was 0.25 Å³, or 9%, with every sign right, which passed our check. In those oxides, Nb's in SrTiO₃ was 1% too large, and Sn's in In₂O₃ 37% too small. It has no layered host. "}], "members": [{"member": "1.56% of the Se sites (3.4×10²⁰ cm⁻³)", "r²SCAN": 9.16}, {"member": "3.12% of the Se sites (6.9×10²⁰ cm⁻³)", "r²SCAN": 9.02}, {"member": "6.25% of the Se sites (1.4×10²¹ cm⁻³)", "r²SCAN": 8.1}]}]}